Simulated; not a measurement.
{"formula": "Sr2Mg3H10", "space_group": "C2/m", "property": "effective masses", "method": {"name": "r²SCAN without spin–orbit coupling or phonons, as the bare bands' conductivity masses, averaged over each edge's carriers at 300 K", "program": "The DFT code and BoltzTraP2 26.3.1", "known_error": "In our tests against HSE06 with spin–orbit coupling, r²SCAN's mean masses were 8% off for the electrons of 12 semiconductors and 13% off for the holes of nine, which were mostly too light."}, "notes": ["A carrier's mass is the harmonic mean over directions.", "The distance to the next band is the least at one k-point, among the states within 0.1 eV of the edge.", "Coordinates of k are in the reciprocal axes of the conventional cell.", "The remaining notes are on the crystal's structure and ground state.", "The gap in r²SCAN is typically 20 to 30% too narrow, by our tests."], "caution": "Some of these results are doubtful; see the notes after them.", "values": {"electron_mass_mₑ": 0.73, "electron_masses_by_direction_mₑ": {"along b": 0.45, "at 6° from c": 0.74, "at 6° from the normal to the bc plane": 1.9}, "electron_density_of_states_mass_mₑ": 1.0, "effective_density_of_conduction_states_at_300_K_per_cm3": 2.6e+19, "conduction_bottom_at": "zone-boundary point k = (0, 0, 0.5)", "distance_to_the_next_conduction_band_eV": 0.63, "hole_mass_mₑ": 1.3, "hole_masses_by_direction_mₑ": {"at 2° from c": 0.78, "along b": 1.4, "at 2° from the normal to the bc plane": 3.0}, "hole_density_of_states_mass_mₑ": 2.1, "effective_density_of_valence_states_at_300_K_per_cm3": 7.7e+19, "valence_top_at": "near k = (1, 0.3, 0)", "distance_to_the_next_valence_band_eV": 0.18}, "structure": {"cell": {"a": 17.508, "b": 5.68, "c": 7.419, "beta": 111.31}, "sites": [["Sr", "4i", 0.1161, 0, 0.7211], ["Sr", "4i", 0.2196, 0, 0.3145], ["Mg", "4g", 0, 0.2428, 0], ["Mg", "4i", 0.3251, 0, 0.9805], ["Mg", "4i", 0.4247, 0, 0.5515], ["H", "4e", 0.25, 0.25, 0], ["H", "4h", 0, 0.2695, 0.5], ["H", "4i", 0.0157, 0, 0.1886], ["H", "4i", 0.262, 0, 0.7124], ["H", "4i", 0.3645, 0, 0.2574], ["H", "4i", 0.4791, 0, 0.8224], ["H", "8j", 0.1134, 0.2291, 0.0277], ["H", "8j", 0.1534, 0.2561, 0.4825]], "relaxed_in": "r²SCAN", "starting_structure": "a calculated one from the Materials Project"}, "ground_state": {"method": "r²SCAN", "program": "dft", "energy_above_hull_meV_per_atom": 1, "magnetic_order": "none"}, "notes_on_the_results": {"notes": ["HSE06 puts the conduction bottom at zone-boundary point k = (1, 0, −0.5), so the electrons' masses may differ from these."]}, "run_times": {"this_property": ["r²SCAN single point with band energies, 6 runs (30 atoms, 36 k-points): from 7 s (bands at 26 k-points) to 19 s (bands at 320 k-points) on 16 vCPUs (AMD EPYC), summing to 81 s.", "r²SCAN single point with band energies (30 atoms, 36 k-points, bands at 1 k-point): 17 s on 4 vCPUs (Intel Xeon).", "BoltzTraP2, band interpolation and Boltzmann transport (30 atoms, 3 bands, 582 irreducible k-points): 24 s on 4 vCPUs (AMD EPYC).", "Together these used 24 vCPU-minutes."]}}